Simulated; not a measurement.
{"formula": "Pu2Rh2In", "space_group": "P4/mbm", "property": "orbital make-up of the electronic states", "method": {"name": "r²SCAN, with Löwdin's projections of the states", "program": "our DFT code", "known_error": "In our tests on 61 crystals, our DFT code and VASP agreed within 0.05 eV on a centre and 1 point on a share nine times in ten, but another choice of orbitals often changes a share by 10 to 60% of itself, and typically moves a centre by 0.1 eV, or by 0.3 for an early metal's d and 0.7 for a metal's p."}, "notes": ["Our DFT code projects the states on free atoms' orbitals, made orthogonal by Löwdin's method, and our own script averages over energy, so counts and shares are approximate.", "A shell's centre is the mean energy of the middle 80% of its filled states, over all its element's atoms, and its marks are the means around their 10% and 90% points. Its count includes its share of the bonds, so a formally empty shell has one too.", "Energies are from the Fermi level, and states are counted down to −12 eV, or −17 for Pu 6d, In 5s and In 5p. A shell may have gaps between its marks, so its centre is a mean and needn't be a level. Weight in a distant band can pull a mark far out, and the centre too.", "In reality the 5f states of Pu are much changed by spin–orbit coupling and by correlation, which are left out, so their figures are only a rough guide.", "Densities of states are of both spins, and are converged to about 5%, except beside narrow peaks and in dips. Those at the Fermi level are averaged over about 0.1 eV, so beside a steep edge they take in its tail.", "The rest of the states lies in shells that aren't named, such as most elements' outer s, or in no orbital, as between the atoms. Most metals' empty p shells aren't projected on, so their neighbours' counts and shares take in part of that weight.", "The d shell of Pu is wide enough to take in part of the neighbours' states, so its weight in the filled states and at the Fermi level can be too high.", "These states are calculated without spin–orbit coupling, which would split In 5p.", "The remaining notes are on the crystal's structure and ground state.", "A partly filled 5f shell has several states in r²SCAN, and a calculation can end in one that is up to 0.1 eV per atom above the lowest, with another gap and another ranking of the magnetic orders. In our tests, r²SCAN's volumes for metals with moments on plutonium ran from 6% too small to 10% too large.", "The ground state's moments on plutonium are the spins alone, without the orbital moments that spin–orbit coupling brings. The real moments on plutonium, and their order, may be quite different, and in many such metals they vanish.", "DFT can miss strong correlation in the 5f bands of plutonium, so the real states at the Fermi level may be quite different.", "r²SCAN can give a metal moments that are too large, or that the real one lacks, and can choose the wrong order."], "caution": "The crystal's structure or ground state is in some doubt; see the notes after the results.", "values": {"filled_shells": {"Pu 6d": {"electrons_per_atom": 2.4, "centre_eV": -2.68, "lower_mark_eV": -5.2, "upper_mark_eV": -0.5}, "Pu 5f": {"electrons_per_atom": 5.3, "centre_eV": -1.24, "lower_mark_eV": -2.5, "upper_mark_eV": -0.3}, "Rh 4d": {"electrons_per_atom": 8.3, "centre_eV": -2.6, "lower_mark_eV": -3.7, "upper_mark_eV": -1.1}, "In 5s": {"electrons_per_atom": 1.0, "centre_eV": -5.76, "lower_mark_eV": -7.0, "upper_mark_eV": -1.6}, "In 5p": {"electrons_per_atom": 1.7, "centre_eV": -2.39, "lower_mark_eV": -4.3, "upper_mark_eV": -0.4}}, "states_at_the_fermi_level_per_eV_per_atom": 1.26, "mean_states_per_eV_per_atom_in_ranges_from_the_fermi_level": {"−1.5 to 0 eV": 1.62, "−0.3 to 0 eV": 1.19, "0 to 0.3 eV": 1.5, "0 to 1.5 eV": 1.1}, "shares_at_the_fermi_level_percent": {"Pu 5f": 70, "Pu 6d": 12, "Rh 4d": 10, "In 5p": 5, "In 5s": 1, "the rest": 4}, "states_at_the_fermi_level_per_eV_per_atom_of_its_element": {"Pu 6d": 0.36, "Pu 5f": 2.19, "Rh 4d": 0.3, "In 5s": 0.033, "In 5p": 0.31}}, "structure": {"cell": {"a": 7.549, "c": 3.739}, "sites": [["Pu", "4g", 0.1705, 0.6705, 0], ["Rh", "4h", 0.3638, 0.8638, 0.5], ["In", "2b", 0, 0, 0.5]], "relaxed_in": "r²SCAN", "starting_structure": "a calculated one from the Materials Project"}, "ground_state": {"method": "r²SCAN", "program": "our DFT code", "energy_above_hull_meV_per_atom": 0, "magnetic_order": "ferromagnetic", "kind_of_order_is_decided_in_this_method": false}, "notes_on_the_results": {"notes": ["Within 1.5 eV of the Fermi level the density of states, per eV and atom and averaged over about 0.1 eV, is highest (2.52) at −1.30 eV. Within 1.5 eV of the Fermi level it is lowest (0.75) at +1.05 eV.", "The remaining notes are on the crystal's structure and ground state.", "One compound that might be among its lowest competing phases, Pu₅Rh₄ (from the Materials Project, space group Pnma, with 36 atoms in its primitive cell), went uncalculated, so the energy above the hull may be too low.", "The magnetic order is undecided, since an order that lay near or below parallel spins in rougher runs has no final run on this structure.", "Spin–orbit coupling takes the ground state's density of states at the Fermi level from 1.26 to 1.63 per eV per atom. So large a change may come from a sharp peak, and is then unreliable."]}, "run_times": {"this_property": ["Our DFT code, r²SCAN single point with density of states (20 atoms, 5×5×5 k-mesh, 9×9×9 k-mesh for the density of states, spin-polarised): 7.9 min on 16 vCPUs (AMD EPYC)."]}}